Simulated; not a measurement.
{"formula": "TlPbCoCl5", "space_group": "C2/c", "property": "band gap", "method": {"name": "HSE06, without phonons or spin–orbit coupling, but for the values that name the coupling", "program": "dft", "known_error": "In our tests on 44 magnetic insulators of 3d metals, HSE06 missed the measured gap, mostly an edge of absorption, by 0.7 eV on average, and was usually too wide."}, "notes": ["HSE06's band edges were sought on its k-mesh, at points where the ground state's bands lie at or near their edges, and where its own levels pointed to a narrower gap. So a place that symmetry doesn't fix is usually taken from those bands, and is only rough.", "Excitations within a partly filled d shell can absorb light far below this gap.", "That is with the moments along c, and is only an estimate, since a magnet's band edges may be other states in the two methods.", "Coordinates of k are in the reciprocal axes of the conventional cell.", "The remaining notes are on the crystal's structure and ground state.", "r²SCAN+U+rVV10 can choose the wrong magnetic order, or give one to a crystal that really has none."], "values": {"band_gap_eV": 4.12, "gap_type": "indirect, but nearly direct", "valence_top_at": "near k = (0.72, 0.04, −0.08)", "conduction_bottom_at": "zone-boundary point k = (0, 1, 0)", "least_direct_gap_eV": 4.13, "least_direct_gap_at": "near k = (0.21, 0.99, 0.07)", "band_gap_with_spin_orbit_eV": 3.96, "sizes_of_the_largest_moments_within_atomic_spheres_μB": {"Co": 2.61}}, "structure": {"cell": {"a": 8.898, "b": 12.265, "c": 9.636, "beta": 113.51}, "sites": [["Tl", "4e", 0, 0.3576, 0.25], ["Pb", "4a", 0, 0, 0], ["Co", "4e", 0, 0.6839, 0.25], ["Cl", "4e", 0, 0.1118, 0.25], ["Cl", "8f", 0.1291, 0.2113, 0.6361], ["Cl", "8f", 0.1689, 0.422, 0.9464]], "relaxed_in": "r²SCAN+U+rVV10 (U = 2.3 eV on Co)", "starting_structure": "a calculated one from the Alexandria database"}, "ground_state": {"method": "r²SCAN+U+rVV10", "program": "dft", "energy_above_hull_meV_per_atom": 79, "band_gap_eV": 3.23, "band_gap_with_spin_orbit_eV": 3.07, "magnetic_order": "antiferromagnetic"}, "notes_on_the_results": {"notes": ["At their nearest, the two edges' k-points lie 0.24 Å⁻¹ apart.", "The gap with spin–orbit coupling is HSE06's, less the 0.16 eV that the coupling takes from the gap in r²SCAN+U+rVV10 on this structure."]}, "run_times": {"this_property": ["HSE06 single point with band energies (16 atoms, 18 k-points, bands at 6 k-points, spin-polarised): 2.0 min on 16 vCPUs (Intel Xeon)."]}}